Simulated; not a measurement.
{"subject": "Diffusion of one B adatom on bare GaAs(110)", "series": ["Adatoms on bare GaAs(110), in which the adatom changes", "B adatoms on bare faces of compounds and semiconductors, in which the substrate changes"], "substrate": "The cell has Ga₃₀As₃₀ and one adatom, in 11.98 × 11.30 Å at 90°, and is 24.0 Å high. The slab was cut from the bulk crystal, with 5 atomic layers and a bare, relaxed back. The lowest 2 are held. Its lattice constants are r²SCAN+rVV10's. The clean slab was relaxed in each semilocal method, also from one random shake, which found nothing lower by over 0.02 eV.", "method": {"r²SCAN+rVV10": "Plane-wave PAW in the DFT code, with a cutoff of 450 eV (the middle of a smooth one), 2 × 2 k-points shifted off Γ, Gaussian smearing of 0.01 eV extrapolated to zero, and a dipole correction. Spin is collinear, with a free moment. Each site and saddle is converged to 0.03 eV/Å on DFT's own forces, and each saddle's DFT curvature along its path is negative or nearly zero, unless a doubt says otherwise. Forces had an SCF tolerance of 1e-6 eV an atom, which is looser than the default. Each energy had the default, and the program's search for lower electronic states.", "rev-vdW-DF2": "Converged in the same way in the same cell, with a cutoff of 420 eV. r²SCAN+rVV10's points didn't give its barriers, so it had a search of its own, from those paths.", "PBEsol": "Converged in the same way in the same cell, with a cutoff of 420 eV. r²SCAN+rVV10's points didn't give its barriers, so it had a search of its own, from those paths.", "HSE06+D3(BJ)": "Single points on r²SCAN+rVV10's structures, at 420 eV, with the search for lower electronic states. D3 has its published weights, under which its coefficients can jump along a path, so the barriers are HSE06's without it. Only each route's highest saddle was repeated.", "search": "The learned potential PET-MAD-S v1.6.0, corrected to this case's 205 r²SCAN+rVV10 points, proposed the structures. From 16 unlike places it found 17 sites and traced 51 paths between sites. Exchange with the surface's atoms isn't covered. Every energy here is DFT's, but which sites a saddle joins, and the stability of each point in other directions, rest on that corrected potential. Its last rounds also let routes stop at minima beneath the surface that lie above the lowest site, and those then count among its sites.", "left_out": "The energies have no zero-point or thermal part, and no spin–orbit coupling. The cell is neutral, and the surface has no defects but those named."}, "known_errors": ["Against 87 measured barriers on flat faces, mostly of metals, r²SCAN+rVV10's median error is 26% (0.08 eV), more often too high than too low, which misses our mark of 20%. Between cases that share an adatom or a substrate and differ by over 0.1 eV, it has the right order in 169 of 186 pairs, with a mean error of 47% of the mean difference. The measurements have errors too, and those of different laboratories sometimes differ severalfold. Only 9 of them aren't on metals (Ge(001), Si(001), TiO2(110), graphene), and there the median error is 31% (0.09 eV), or 26% in PBEsol.", "Against 26 measured adsorption energies of metal atoms, nearly all on metals, r²SCAN+rVV10's median error is 26% (0.53 eV; always guessing the measured median gives 15%), and it binds too strongly in 21. That misses our mark of 10%.", "A harder search from other starts, begun on another potential, was made for 19 random cases of this sort (4 slower ones, on the less symmetric faces above all, had not ended, and may do worse). It changed 1 of 18 barriers by over 0.03 eV (+0.12 eV), and 3 more had a value in only one of the searches. Rearranged structures are only met by chance, and it met one over 0.1 eV below the usual search's lowest in 4 of those cases. In one its lowest site was 0.1 eV (3%) lower.", "Thicker or wider slabs of this sort weren't tried with an adatom."], "meanings": "An adsorption energy is from the clean slab and the free atom, and is negative where the atom binds. A barrier for hopping is the highest saddle on the lowest route that was found from the adatom's lowest site to a copy of it, less that site's energy. A structure counts as rearranged, and not as a site, if an atom of the slab has left its place, or if the adatom lies over 2 Å below where it would touch the slab from above (by covalent radii).", "doubts": ["Some of these results are doubtful; see the notes after them."], "energies_eV": {"adsorption energy": {"r²SCAN+rVV10": -3.426, "PBEsol": -3.896, "HSE06+D3(BJ)": -3.38}, "adsorption energy in the rearranged structure": {"r²SCAN+rVV10": -4.007}}, "not_found": ["The barrier for hopping in the easiest direction isn't given, as the searches disagree on the route. r²SCAN+rVV10's has its top at 1.24 eV, and at 0.54 in rev-vdW-DF2, whose own search found another at 0.40. Which of them is right wasn't settled.", "rev-vdW-DF2 has no barrier for hopping in any other direction, as the paths that were tried lead down into a rearranged structure.", "Nor is the barrier for hopping in any other direction.", "The adsorption energy isn't given in rev-vdW-DF2. Near r²SCAN+rVV10's site it converged to -3.41 eV, in a structure that its search didn't count as a site, and the lowest one that it did count has -2.75 eV."], "agreement_between_methods": ["The adsorption energy spans 0.516 eV among these 3 methods, or 14% of their mean size.", "They agree on the sign of each energy that more than one of them gives."], "sites_and_saddles_in_r²SCAN+rVV10": {"lowest site": {"nearest_neighbours_A": "1 Ga at 1.95, 1 As at 1.98, 1 As at 2.02", "height_over_the_clean_slab's_outermost_atom_A": -0.83, "most_displaced_atom_of_the_slab": "Ga, by 1.40 Å, with its neighbours 1 B at 1.95, 1 As at 2.29 Å", "adatom's_Bader_charge_e": -0.11, "adatom's_Hirshfeld_moment_muB": 0.36, "cell's_moment_muB": 1.0, "highest_filled_and_lowest_empty_level_at_the_sampled_k_points_from_the_vacuum_eV": {"r²SCAN+rVV10": [-4.6, -3.84], "HSE06+D3(BJ)": [-4.64, -3.64]}, "atoms_around_the_adatom_A": "B 0.00 0.00 0.00; Ga -1.60 0.69 0.87; As -0.25 -1.32 -1.46; As 1.34 1.35 0.67; Ga -0.38 0.14 -3.40; Ga 3.46 0.46 0.09; Ga 1.55 2.84 -1.32; Ga 1.67 -2.82 -1.39; Ga -2.31 -2.66 -1.28; As -3.17 2.35 1.05; As 1.61 1.57 -3.42; Ga -2.49 2.99 -1.30; As 3.63 -1.35 -1.46"}, "saddle of the hop in the easiest direction, whose barrier isn't given": {"energy_over_the_lowest_site_eV": 1.243, "place": "beneath the surface", "nearest_neighbours_A": "1 As at 1.93, 1 As at 1.96", "height_over_the_clean_slab's_outermost_atom_A": -0.9, "most_displaced_atom_of_the_slab": "As, by 0.83 Å", "adatom's_Bader_charge_e": -0.16, "adatom's_Hirshfeld_moment_muB": 0.35, "cell's_moment_muB": 1.0, "highest_filled_and_lowest_empty_level_at_the_sampled_k_points_from_the_vacuum_eV": {"r²SCAN+rVV10": [-4.78, -4.03], "HSE06+D3(BJ)": [-4.87, -3.83]}, "adatom's_rough_share_of_the_motion_along_the_path": 0.22, "atoms_around_the_adatom_A": "B 0.00 0.00 0.00; As -0.48 -1.47 1.15; As 1.17 0.60 -1.46; Ga -1.63 -1.32 -1.12; Ga 0.91 2.29 0.31; Ga 1.16 -3.09 0.25; As -3.09 0.63 -1.31; Ga 3.10 -0.88 -1.28; As 3.16 -1.99 0.92; As -1.04 3.61 0.90; Ga -3.06 2.47 0.26; Ga 0.92 2.10 -3.39; As -1.00 -2.21 -3.33"}, "saddle of the hop in another direction, whose barrier isn't given": {"energy_over_the_lowest_site_eV": 1.274, "place": "beneath the surface", "nearest_neighbours_A": "1 As at 1.99, 2 Ga at 2.01", "height_over_the_clean_slab's_outermost_atom_A": -2.55, "most_displaced_atom_of_the_slab": "As, by 0.55 Å", "adatom's_Bader_charge_e": -0.35, "adatom's_Hirshfeld_moment_muB": 0.2, "cell's_moment_muB": 1.0, "highest_filled_and_lowest_empty_level_at_the_sampled_k_points_from_the_vacuum_eV": {"r²SCAN+rVV10": [-5.06, -4.52], "HSE06+D3(BJ)": [-5.21, -4.33]}, "adatom's_rough_share_of_the_motion_along_the_path": 0.52, "atoms_around_the_adatom_A": "B 0.00 0.00 0.00; As -0.21 -1.83 0.76; Ga -0.68 -0.03 -1.89; Ga -0.28 0.75 1.85; As 1.57 1.22 -1.54; Ga 1.71 2.68 0.51; As -2.60 1.39 -1.68; Ga -2.42 2.68 0.46; As 1.79 1.64 2.75; Ga 1.76 -3.20 0.49; Ga -2.31 -3.06 0.41; Ga 3.55 -0.23 -1.63; As -2.42 1.57 2.66; As 3.63 -1.61 0.40; As -0.44 -1.60 -3.67; As -0.36 4.03 0.32; Ga 3.62 0.30 1.93"}, "rearranged structure": {"energy_over_the_lowest_site_eV": -0.581, "nearest_neighbours_A": "1 As at 1.90, 1 Ga at 2.07, 2 Ga at 2.26", "height_over_the_clean_slab's_outermost_atom_A": -0.54, "most_displaced_atom_of_the_slab": "As, by 1.57 Å, with its neighbours 1 B at 1.90, 2 Ga at 2.60 Å", "adatom's_Bader_charge_e": -0.55, "adatom's_Hirshfeld_moment_muB": 0.16, "cell's_moment_muB": 1.0, "highest_filled_and_lowest_empty_level_at_the_sampled_k_points_from_the_vacuum_eV": {"r²SCAN+rVV10": [-5.26, -4.6]}, "atoms_around_the_adatom_A": "B 0.00 0.00 0.00; As 0.00 -1.01 1.61; Ga 0.00 1.26 -1.65; Ga -1.99 -1.07 -0.06; Ga 1.99 -1.07 -0.06; As 0.00 -0.03 -3.73; As -1.97 2.75 -1.68; As 1.97 2.75 -1.68; As -1.99 -2.85 -1.70; As 1.99 -2.85 -1.70; As -3.97 0.18 0.57; As 3.97 0.18 0.57"}}, "in_the_other_searches": {"rev-vdW-DF2": {"lowest site": {"nearest_neighbours_A": "1 Ga at 2.04, 1 As at 2.07, 1 As at 2.10", "size_of_the_adatom's_moment_muB": 0.09}, "saddle of the easiest hop": {"nearest_neighbours_A": "1 As at 2.09, 1 Ga at 2.27, 1 Ga at 2.50", "size_of_the_adatom's_moment_muB": 0.24}}, "PBEsol": {"lowest site": {"nearest_neighbours_A": "1 Ga at 1.95, 1 As at 1.97, 1 As at 2.01", "size_of_the_adatom's_moment_muB": 0.28}, "saddle of the easiest hop": {"nearest_neighbours_A": "1 Ga at 2.01, 1 As at 2.11, 1 As at 2.23, 1 As at 2.30", "size_of_the_adatom's_moment_muB": 0.16}}}, "clean_surface": {"band_edges_on_a_Γ_centred_2x2_mesh_from_the_vacuum_eV": {"r²SCAN+rVV10": [-5.17, -4.16], "HSE06+D3(BJ)": [-5.33, -4.0]}, "the_same_at_the_k_points_of_the_adatom's_runs,_which_can_miss_the_edges": {"r²SCAN+rVV10": [-5.54, -3.85], "HSE06+D3(BJ)": [-5.7, -3.67]}}, "free_atom": {"moment_muB": {"r²SCAN+rVV10": 1.0, "rev-vdW-DF2": 1.0, "PBEsol": 1.0, "HSE06+D3(BJ)": 1.0}}, "notes_on_the_results": {"doubts": ["r²SCAN+rVV10 converged on a lower minimum than the one given, which the search's last paths don't include, so it may have missed a lower site.", "rev-vdW-DF2 converged on a lower minimum than the one given, which the search's last paths don't include, so it may have missed a lower site.", "The search met a structure in which the atom has gone beneath the surface, or displaced or reacted with its atoms, and which is 0.58 eV lower in r²SCAN+rVV10, 1.51 eV lower in rev-vdW-DF2 and 0.65 eV lower in PBEsol. So any barriers are those of a metastable adatom, and the barrier to that structure, which wasn't calculated, may be lower.", "In r²SCAN+rVV10, rev-vdW-DF2 and PBEsol a path between sites that is lower than the hop leads down into a rearranged structure, on the corrected potential. It wasn't counted as a hop, so the atom may well sink or react before it hops, and no rates are given.", "The saddle of the hop in the easiest direction lies beneath the surface.", "The saddle of the hop in another direction lies beneath the surface."]}, "run_times": ["r²SCAN+rVV10 relaxation of a clean slab (60 atoms): 88 s on 16 vCPUs (AMD EPYC).", "search for sites and paths on the learned potential PET-MAD-S v1.6.0 (61 atoms): 522 s on 8 vCPUs (AMD EPYC).", "r²SCAN+rVV10 single points that steer the search in the DFT code, 49 runs (61 atoms): 9 to 26 s each on one H100.", "search for sites and paths on the learned potential PET-MAD-S v1.6.0, corrected to the DFT points so far, 4 runs (61 atoms): 177 to 1,697 s each on 8 vCPUs (AMD EPYC, Intel Xeon).", "r²SCAN+rVV10 points that settle a minimum, and its search for lower states, in the DFT code, 4 runs (61 atoms): 29 to 96 s each on one H100.", "r²SCAN+rVV10 points that settle a saddle, and its search for lower states, in the DFT code, 17 runs (61 atoms): 29 to 79 s each on one H100.", "search for sites and paths on the learned potential PET-MAD-S v1.6.0, corrected to the DFT points so far, 28 runs (61 atoms): 558 to 5,938 s each on 16 vCPUs (AMD EPYC, Intel Xeon).", "r²SCAN+rVV10 single point of a clean slab, with the search for lower states, in the DFT code (60 atoms): 107 s on 16 vCPUs (AMD EPYC).", "r²SCAN+rVV10 states of a free atom in the DFT code (1 atoms): 117 s on 8 vCPUs (AMD EPYC).", "r²SCAN+rVV10 single point of a clean slab, for its band edges, in the DFT code (60 atoms): 7 s on one H200.", "r²SCAN+rVV10 single points for the adatom's vibrations in the DFT code, 2 runs (61 atoms): 25 to 28 s each on one H100.", "rev-vdW-DF2 relaxation of a clean slab, 2 runs (60 atoms): 38 to 86 s each on 16 vCPUs (AMD EPYC, Intel Xeon).", "rev-vdW-DF2 single point of a clean slab, with the search for lower states, in the DFT code (60 atoms): 60 s on 16 vCPUs (AMD EPYC).", "rev-vdW-DF2 states of a free atom in the DFT code (1 atoms): 83 s on 8 vCPUs (AMD EPYC).", "rev-vdW-DF2 points that settle a minimum, and its search for lower states, in the DFT code, 9 runs (61 atoms): 34 to 68 s each on one H100.", "rev-vdW-DF2 points that settle a saddle, and its search for lower states, in the DFT code, 17 runs (61 atoms): 39 to 119 s each on one H100.", "rev-vdW-DF2 single points that steer the search in the DFT code, 33 runs (61 atoms): 9 to 23 s each on one H100.", "PBEsol relaxation of a clean slab, 2 runs (60 atoms): 19 to 67 s each on 16 vCPUs (AMD EPYC, Intel Xeon).", "PBEsol single point of a clean slab, with the search for lower states, in the DFT code (60 atoms): 86 s on 16 vCPUs (Intel Xeon).", "PBEsol states of a free atom in the DFT code (1 atoms): 43 s on 8 vCPUs (AMD EPYC).", "PBEsol points that settle a minimum, and its search for lower states, in the DFT code, 6 runs (61 atoms): 27 to 124 s each on one H100.", "PBEsol points that settle a saddle, and its search for lower states, in the DFT code, 18 runs (61 atoms): 33 to 105 s each on one H100.", "PBEsol single points that steer the search in the DFT code, 40 runs (61 atoms): 9 to 27 s each on one H100.", "HSE06+D3(BJ) single point of a clean slab, with the search for lower states, in the DFT code (60 atoms): 33 s on one H200.", "HSE06+D3(BJ) states of a free atom in the DFT code (1 atoms): 96 s on 8 vCPUs (AMD EPYC).", "HSE06+D3(BJ) single point of a clean slab, for its band edges, in the DFT code (60 atoms): 12 s on one H200.", "HSE06+D3(BJ) single points, with the search for lower states, in the DFT code (61 atoms): 92 s on one H100."]}